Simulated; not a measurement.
{"formula": "PdN2F3", "space_group": "C2/m", "property": "relaxed structure and formation energy", "method": {"name": "r²SCAN+rVV10", "program": "dft", "known_error": "On crystals of molecules or chains in our tests, it missed measured formation enthalpies by 0.07 eV per atom and volumes by 3% on average; but in 131 F-rich crystals, r²SCAN+rVV10, mostly without a U, made every volume smaller than the measured one, by 6% on average. Its competing phases and elements may have used any of our builds. Put on one zero, their energies agreed within 0.13 meV per atom in nine of ten, but about one magnetic run in fifty ended in another state."}, "notes": ["The hull is built from a list of measured and predicted phases of these elements, in the same method. Most of those were relaxed by a learned potential and then loosely by DFT, which in a few left the potential's cell as it was.", "In our tests the cohesive energies of 22 transition metals missed by 0.4 eV per atom on average, and a compound carries its elements' errors in proportion.", "A label such as N1 counts that element's sites, in the structure's order.", "The formation energy is relative to fcc Pd (ferromagnetic in r²SCAN+rVV10, unlike the real metal; the moments lower that metal by about 10 meV per Pd atom), N₂ molecules and F₂ molecules.", "Our list of phases has no other structure of this formula, so none was compared.", "Its gap is called direct or indirect in the zone of the magnetic cell, which is twice as large as the crystal's primitive cell and folds its bands.", "Without a U, the gap in r²SCAN+rVV10 of a compound with moments on an open d shell can be several times too narrow.", "r²SCAN+rVV10 can choose the wrong magnetic order, or give one to a crystal that really has none."], "structure": {"cell": {"a": 11.88, "b": 4.107, "c": 7.841, "beta": 115.25}, "sites": [["Pd", "4i", 0.114, 0, 0.1948], ["N", "4i", 0.306, 0, 0.2814], ["N", "4i", 0.4047, 0, 0.3118], ["F", "4i", 0.08, 0, 0.9237], ["F", "4i", 0.1328, 0, 0.4442], ["F", "4i", 0.3858, 0, 0.8142]], "relaxed_in": "r²SCAN+rVV10", "before_relaxation": {"source": "a calculated one from the Alexandria database", "space_group": "P-1", "cell": {"a": 4.188, "b": 6.339, "c": 8.372, "alpha": 111.14, "beta": 90.94, "gamma": 107.04}, "sites": [["Pd", "2i", 0.1027, 0.2118, 0.1853], ["N", "2i", 0.2787, 0.5755, 0.2774], ["N", "2i", 0.3856, 0.7737, 0.3282], ["F", "2i", 0.071, 0.159, 0.9284], ["F", "2i", 0.1148, 0.2244, 0.4178], ["F", "2i", 0.3956, 0.7845, 0.821]]}}, "values": {"formation_energy_eV_per_atom": -0.906, "energy_above_hull_meV_per_atom": 111, "cohesive_energy_eV_per_atom": 3.69, "band_gap_eV": 0.57, "gap_is_direct": false, "least_direct_gap_eV": 1.01, "density_g_per_cm3": 3.67, "volume_Å3_per_atom": 14.42, "magnetic_order": "antiferromagnetic", "kind_of_order_is_decided_in_this_method": true, "net_moment_μB_per_formula_unit": 0.0, "dimensions_of_bonding": 1, "is_polar": false, "nearest_neighbours_Å": {"N–N": 1.09, "Pd–F": 1.87}, "neighbours": {"Pd": "5 F at 1.87 to 2.09 Å and 1 N at 2.08 Å [PdF₅N octahedron, uneven bonds, angles 81 to 95°]", "N1": "1 N at 1.09 Å and 1 Pd at 2.08 Å (N–N–Pd 174°)", "N2": "1 N at 1.09 Å", "F1": "2 Pd at 1.99 and 2.09 Å (99° apart)", "F2": "1 Pd at 1.87 Å", "F3": "2 Pd at 2.05 Å (176° apart)"}, "shortest_distances_of_other_pairs_Å": {"Pd–Pd": 3.1}, "lowest_mixture_of_other_formulas": [{"formula": "PdF3", "space_group": "R-3", "share_of_atoms": 0.667, "formation_energy_eV_per_atom": -1.502, "structure_is_from": "our own calculations"}, {"formula": "N2", "space_group": "P4_2/mnm", "share_of_atoms": 0.333, "formation_energy_eV_per_atom": -0.047, "structure_is_from": "the Materials Project"}], "energy_above_that_mixture_meV_per_atom": 111}, "notes_on_the_results": {"notes": ["DFT reaches this structure both by itself and after a learned potential has taken the relaxation's first steps. No distortion of lower symmetry was looked for, except any that an order of spins or orbitals brings, so the crystal may be unstable against one.", "The crystal's relaxation began in space group P-1 with 12 atoms in the primitive cell, and ended within 0.03 Å of the higher symmetry of space group C2/m.", "Through its 1 N and 5 F, Pd shares an edge with 1 Pd, and corners with 2 Pd (Pd–F–Pd 176°).", "The strongest bonds, judged by their lengths, form chains, and the shortest contact between those is N–F at 2.82 Å."]}, "run_times": {"relaxation_and_ground_state": ["The learned potential PET-MAD, first guess at the structure, which DFT may not use (12 atoms): 12 s on 4 vCPUs (Intel Xeon).", "r²SCAN+rVV10 single point, 44 runs: from 6 s (12 atoms, 180 k-points, light settings) to 20 s (12 atoms, 288 k-points, spin-polarised) on 16 vCPUs, summing to 9.3 min.", "r²SCAN+rVV10 relaxation, 26 runs: from 11 s (12 atoms, 240 k-points, 3 steps) to 72 s (12 atoms, 560 k-points, spin-polarised, 8 steps) on 16 vCPUs (AMD EPYC), summing to 15 min.", "r²SCAN+rVV10 single point, 2 runs (12 atoms, spin-polarised): 7 s (64 k-points) and 18 s (288 k-points) on 16 vCPUs (AMD EPYC).", "r²SCAN+rVV10 relaxation (12 atoms, 240 k-points, spin-polarised, 14 steps): 60 s on 16 vCPUs (AMD EPYC).", "r²SCAN+rVV10 single point with band energies, 2 runs (24 atoms, 144 k-points, spin-polarised): 40 s (bands at 74 k-points) and 60 s (bands at 216 k-points) on 16 vCPUs (AMD EPYC).", "Together these used 7.2 vCPU-hours."]}}